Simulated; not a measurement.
{"formula": "VP4O12", "space_group": "P2_1", "property": "orbital make-up of the electronic states", "method": {"name": "r²SCAN+U (U = 1 eV on V), with Löwdin's projections of the states", "program": "our DFT code", "known_error": "In our tests on eleven compounds of Cr to Ni, VASP's U, which acts on other orbitals than our DFT code's, gave the d states 1 to 9 points more of the valence edge, in one made the lowest empty state another band's, and moved the d states' centre up by up to 0.4 eV and the anion's p down by up to 0.6 in the five where those were compared, while another choice of orbitals often changes a share by 10 to 60% of itself."}, "notes": ["Our DFT code projects the states on free atoms' orbitals, made orthogonal by Löwdin's method, and our own script averages over energy, so counts and shares are approximate.", "A shell's centre is the mean energy of the middle 80% of its filled states, over all its element's atoms, and its marks are the means around their 10% and 90% points. Its count includes its share of the bonds, so a formally empty shell has one too.", "Energies are from the valence-band top, and states are counted down to −12 eV. A shell may have gaps between its marks, so its centre is a mean and needn't be a level. Weight in a distant band can pull a mark far out, and the centre too.", "The U lowers the filled states of the shell that it acts on and raises the empty ones, so these figures depend on its size.", "The shares of the highest filled and the lowest empty state are means over any states that are degenerate with them. Those within 0.3 eV can differ, since a flatter band nearby can outweigh that state.", "The rest of the states lies in shells that aren't named, such as most elements' outer s, or in no orbital, as between the atoms. Most metals' empty p shells aren't projected on, so their neighbours' counts and shares take in part of that weight.", "The remaining notes are on the crystal's structure and ground state.", "r²SCAN+U can choose the wrong magnetic order, or give one to a crystal that really has none.", "A U can give moments to a compound with one d electron that really has none, as it does the metal SrVO₃, and VO₂, whose ions really pair."], "caution": "Some of these results are doubtful; see the notes after them.", "values": {"filled_shells": {"V 3d": {"electrons_per_atom": 2.9, "centre_eV": -3.65, "lower_mark_eV": -7.5, "upper_mark_eV": -0.2}, "P 3p": {"electrons_per_atom": 1.1, "centre_eV": -6.37, "lower_mark_eV": -10.2, "upper_mark_eV": -2.0}, "O 2p": {"electrons_per_atom": 4.9, "centre_eV": -3.84, "lower_mark_eV": -7.9, "upper_mark_eV": -1.2}}, "shares_within_0.3_eV_of_the_valence_band_top_percent": {"V 3d": 62, "O 2p": 34, "P 3p": 1, "the rest": 3}, "shares_within_0.3_eV_of_the_conduction_band_bottom_percent": {"V 3d": 75, "O 2p": 21, "P 3p": 1, "the rest": 2}, "shares_of_the_highest_filled_state_percent": {"V 3d": 61, "O 2p": 36, "the rest": 3}, "shares_of_the_lowest_empty_state_percent": {"V 3d": 77, "O 2p": 18, "P 3p": 2, "the rest": 3}, "other_spins_edge_below_the_valence_band_top_eV": 0.7, "other_spins_edge_above_the_conduction_band_bottom_eV": 0.79, "top_and_bottom_have_opposite_spins": false}, "structure": {"cell": {"a": 5.126, "b": 13.47, "c": 7.275, "beta": 101.19}, "sites": [["V", "2a", 0.0034, -0.0005, 0.0054], ["P", "2a", 0.2811, 0.5947, 0.3723], ["P", "2a", 0.3802, 0.9479, 0.4038], ["P", "2a", 0.4745, 0.3623, 0.9333], ["P", "2a", 0.48, 0.138, 0.9419], ["O", "2a", 0.1315, 0.6823, 0.4038], ["O", "2a", 0.1327, 0.5118, 0.2455], ["O", "2a", 0.1442, 0.9887, 0.2601], ["O", "2a", 0.2057, 0.3776, 0.9803], ["O", "2a", 0.2133, 0.1223, 0.9916], ["O", "2a", 0.2932, 0.5802, 0.9457], ["O", "2a", 0.302, 0.9233, 0.9603], ["O", "2a", 0.3324, 0.9008, 0.5728], ["O", "2a", 0.4224, 0.542, 0.5594], ["O", "2a", 0.4411, 0.7509, 0.0285], ["O", "2a", 0.4596, 0.3773, 0.7161], ["O", "2a", 0.4666, 0.1186, 0.7266]], "relaxed_in": "r²SCAN+U (U = 1 eV on V)", "starting_structure": "a calculated one from the Alexandria database"}, "ground_state": {"method": "r²SCAN+U", "program": "our DFT code", "energy_above_hull_meV_per_atom": 20, "magnetic_order": "ferromagnetic", "kind_of_order_is_decided_in_this_method": false}, "notes_on_the_results": {"notes": ["What a shell has below the lowest energy that is counted, as in the 2s bands of N, O and F, is left out, so its count can be short. That limit may run through a band here, so the marks and centres of P 3p may depend on it.", "The remaining notes are on the crystal's structure and ground state.", "The magnetic order is undecided, since the lowest states are too close to rank with confidence.", "The gap depends on the order: in r²SCAN+U and on the same k-points, another state, with opposed spins and no net moment, has a gap that is 0.24 eV wider.", "The electrons with a U may settle in several states, and this is the lowest that a search found in this cell."]}, "run_times": {"this_property": ["Our DFT code, r²SCAN+U single point with density of states (34 atoms, 60 k-points, 440-point k-mesh for the density of states, spin-polarised): 5.2 min on 16 vCPUs (AMD EPYC)."]}}